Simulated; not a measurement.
{"formula": "Na6WP4", "space_group": "P6_3mc", "property": "Raman spectrum", "method": {"name": "harmonic modes at Γ, from force constants, Born charges and Raman tensors by perturbation theory in r²SCAN, with Placzek's formula for a powder's areas at 532 nm and 300 K, off resonance", "program": "The DFT code, with our own scripts for the modes, their symmetries and their areas", "known_error": "In our tests on 40 insulators, half of 110 measured Raman lines were met within 1.4%, and nine in ten within 7%; the line of largest area was the one that is measured strongest in 8 of 10 crystals (whose spectra we took from memory), and no efficiency was set against a measured one."}, "notes": ["Strongest means of largest area. Widths aren't calculated, and a narrow line may stand taller.", "Only a few kinds of bond are examined in naming a mode's motion, so it may also stretch others.", "Polar modes are given at their transverse frequencies, with only the Raman area that is scattered within about 15 cm⁻¹ of those. Their longitudinal and oblique waves scatter at other frequencies, and are left out of the lines, the total and the shares.", "Stability away from Γ wasn't calculated.", "The values leave out spin–orbit coupling.", "The remaining notes are on the crystal's structure and ground state.", "The gap in r²SCAN is typically 20 to 30% too narrow, by our tests."], "caution": "Some of these results are doubtful; see the notes after them.", "structure": {"cell": {"a": 9.117, "c": 7.142}, "sites": [["Na", "6c", 0.1477, 0.8523, 0], ["Na", "6c", 0.4676, 0.5324, 0.3228], ["W", "2b", "1/3", "2/3", 0.7107], ["P", "2b", "1/3", "2/3", 0.0329], ["P", "6c", 0.1946, 0.8054, 0.6083]], "relaxed_in": "r²SCAN", "starting_structure": "a calculated one from the Materials Project"}, "values": {"lines_allowed_by_symmetry": 28, "strongest_line_cm-1": 165, "strongest_line_percent_of_area": 23, "strongest_line_efficiency_1e-9_per_cm_per_sr": 780, "total_efficiency_1e-9_per_cm_per_sr": 3400, "lines": [{"frequency_cm-1": 85, "symmetry": "E2", "area_percent_of_strongest": "<1", "kinetic_energy_and_motion": "W 63%, P 25%; shifts WP₄ groups"}, {"frequency_cm-1": 98, "symmetry": "E1", "area_percent_of_strongest": "<1", "kinetic_energy_and_motion": "Na 75%, P 23%"}, {"frequency_cm-1": 99, "symmetry": "E2", "area_percent_of_strongest": 6, "kinetic_energy_and_motion": "Na 72%, P 24%"}, {"frequency_cm-1": 113, "symmetry": "E2", "area_percent_of_strongest": 3, "kinetic_energy_and_motion": "Na 87%"}, {"frequency_cm-1": 122, "symmetry": "A1", "area_percent_of_strongest": 27, "kinetic_energy_and_motion": "Na 73%, W 24%"}, {"frequency_cm-1": 124, "symmetry": "E1", "area_percent_of_strongest": 12, "kinetic_energy_and_motion": "Na 68%, P 18%"}, {"frequency_cm-1": 131, "symmetry": "E2", "area_percent_of_strongest": 13, "kinetic_energy_and_motion": "Na 88%"}, {"frequency_cm-1": 141, "symmetry": "E1", "area_percent_of_strongest": 3, "kinetic_energy_and_motion": "Na 88%"}, {"frequency_cm-1": 149, "symmetry": "E2", "area_percent_of_strongest": "<1", "kinetic_energy_and_motion": "Na 70%, P 29%"}, {"frequency_cm-1": 151, "symmetry": "A1", "area_percent_of_strongest": 7, "kinetic_energy_and_motion": "Na 94%"}, {"frequency_cm-1": 161, "symmetry": "E2", "area_percent_of_strongest": "<1", "kinetic_energy_and_motion": "Na 86%"}, {"frequency_cm-1": 161, "symmetry": "E1", "area_percent_of_strongest": 4, "kinetic_energy_and_motion": "Na 73%, P 24%"}, {"frequency_cm-1": 165, "symmetry": "A1", "area_percent_of_strongest": 100, "kinetic_energy_and_motion": "Na 98%"}, {"frequency_cm-1": 169, "symmetry": "E1", "area_percent_of_strongest": 6, "kinetic_energy_and_motion": "Na 88%"}, {"frequency_cm-1": 179, "symmetry": "A1", "area_percent_of_strongest": 15, "kinetic_energy_and_motion": "Na 80%"}, {"frequency_cm-1": 179, "symmetry": "E1", "area_percent_of_strongest": 6, "kinetic_energy_and_motion": "Na 53%, P 47%"}, {"frequency_cm-1": 181, "symmetry": "E2", "area_percent_of_strongest": "<1", "kinetic_energy_and_motion": "Na 70%, P 29%"}, {"frequency_cm-1": 190, "symmetry": "E1", "area_percent_of_strongest": 53, "kinetic_energy_and_motion": "Na 66%, P 30%"}, {"frequency_cm-1": 195, "symmetry": "E2", "area_percent_of_strongest": 9, "kinetic_energy_and_motion": "Na 83%"}, {"frequency_cm-1": 220, "symmetry": "E1", "area_percent_of_strongest": 3, "kinetic_energy_and_motion": "P 75%, Na 21%; bends WP₄ groups"}, {"frequency_cm-1": 220, "symmetry": "E2", "area_percent_of_strongest": 20, "kinetic_energy_and_motion": "P 89%; bends WP₄ groups"}, {"frequency_cm-1": 222, "symmetry": "A1", "area_percent_of_strongest": 6, "kinetic_energy_and_motion": "P 73%, Na 23%; bends WP₄ groups"}, {"frequency_cm-1": 229, "symmetry": "E2", "area_percent_of_strongest": "<1", "kinetic_energy_and_motion": "P 73%, Na 27%; bends WP₄ groups"}, {"frequency_cm-1": 230, "symmetry": "E1", "area_percent_of_strongest": 46, "kinetic_energy_and_motion": "P 64%, Na 35%; bends WP₄ groups"}, {"frequency_cm-1": 380, "symmetry": "E2", "area_percent_of_strongest": "<1", "kinetic_energy_and_motion": "P 81%, W 19%; stretches W–P antisymmetrically"}, {"frequency_cm-1": 391, "symmetry": "A1", "area_percent_of_strongest": 18, "kinetic_energy_and_motion": "P 82%, W 17%; stretches W–P antisymmetrically"}, {"frequency_cm-1": 399, "symmetry": "E1", "area_percent_of_strongest": 6, "kinetic_energy_and_motion": "P 81%, W 17%; stretches W–P antisymmetrically"}, {"frequency_cm-1": 434, "symmetry": "A1", "area_percent_of_strongest": 70, "kinetic_energy_and_motion": "P 100%; stretches W–P symmetrically"}], "optical_modes_by_where_symmetry_allows_them": {"Raman": "11E2", "Raman and infrared": "7A1 + 10E1", "neither Raman nor infrared": "3A2 + 8B1 + 3B2"}, "mean_electronic_permittivity": 5.68}, "ground_state": {"method": "r²SCAN", "program": "dft", "energy_above_hull_meV_per_atom": 0, "magnetic_order": "none"}, "notes_on_the_results": {"notes": ["The line at 434 cm⁻¹ is 70% as strong as the strongest, so the calculation's error could make them change places.", "In the vibration at 165 cm⁻¹, with the largest move of an atom taken as 0.1 Å, the first-order changes of length include −0.05 to +0.09 Å for Na–P (2.88 to 3.18 Å long, and changing most at 2.94).", "For the three strongest lines, the sites with at least 15% of the kinetic energy are: Na1 (73%) and Na2 (25%) in the A1 line at 165 cm⁻¹; P2 (73%) and P1 (27%) in the A1 line at 434 cm⁻¹; Na1 (52%) and P2 (27%) in the E1 line at 190 cm⁻¹. An element's sites are numbered in the structure's order.", "With a least direct gap of only 1.55 eV in r²SCAN, the Raman strengths are rough, and in our test a gap of 1.2 eV gave ZnO the wrong strongest line. They grow fast as a gap narrows, so any error in the gap shows in them, and a laser of 2.33 eV that is near the real gap, or above it, gives other strengths, by resonance."]}, "run_times": {"this_property": ["r²SCAN DFPT Γ-point phonons, permittivity and Born charges with their ground state (22 atoms, 36 k-points, further k-points of its own for the field's response): 2.1 min on 16 vCPUs (Intel Xeon).", "r²SCAN DFPT Raman tensors and χ⁽²⁾ with their ground state (22 atoms, 36 k-points, 80-point k-mesh for the density and further k-points of its own for the field's response): 3.5 min on 16 vCPUs (Intel Xeon).", "Together these used 90 vCPU-minutes."]}}